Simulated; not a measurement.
{"material": "amorphous Ti₀.₈Ca₀.₂O₁.₈ on Si", "family": "amorphous insulators on silicon, germanium and other cubic channels", "design": {"channel": "Si", "host": "Ti", "guest": "Ca", "share": 0.2, "nitrogen": 0}, "what": "one cell of amorphous Ti₀.₈Ca₀.₂O₁.₈", "formula": "Ca8Ti32O72", "method": "Quenched from the melt with the learned potential PET-MAD, which also gave the vibrations, and relaxed with its cell in r²SCAN (our DFT code). The gap with vibrations is from one snapshot, so its difference from the gap at rest is noisy. A gap is at Γ. It passes over one filled level for every 20 anions, and up to as many empty ones that are spread over fewer than ten atoms. The number of empty levels that are passed over is 1 in r²SCAN, 0 in HSE06, and in dielectric-dependent PBE0 0 at rest and 4 in the snapshot. So those four gaps may not all end on the same level. With no empty level passed over in each, and the same filled ones, the gaps would be 3.29, 4.49, 5.12 and 4.32 eV. Our DFT code is version 0.2.0, and VASP is version 6.6.1, in our patched build r10. PET-MAD gives forces in two ways, as the gradient of its energy and by a quicker direct prediction, which needn't agree with it. This cell was quenched with the gradient, and the glasses in the method's own check against measurements with the direct forces. The optical permittivity is from r²SCAN in VASP.", "check_against_measurements": {"summary": "This method failed its check, against internal photoemission from one group on 12 channels and photoemission from seven groups on silicon. Between channels, a change in the insulator's conduction edge over the channel's valence edge was 0.68 eV off (root mean square), where 0.5 was allowed and predicting no change gives 0.70. A change of insulator was 0.69 eV off for electrons, against 0.64, and 0.87 for holes, against 0.92. Without silica, both were about twice as far off as predicting no change. Against internal photoemission, the conduction edges of insulators other than silica lay 0.5 eV too low on silicon, on average, and 0.5 eV too high on germanium. Barriers for holes were 0.7 eV too high on average, and Al₂O₃'s and HfO₂'s on silicon 0.9 to 2.3 eV too high. Nine of the alloy channels weren't compared, SiGe among them. The channel's gap, which the barrier for electrons subtracts, is unchecked, as are the density, the permittivity and the bonds.", "properties": {}}, "caveats": ["By our own rule, a cell is partly crystallised if its cations' strongest Bragg peak is over half a perfect crystal's. Glassy ones have 0.15 to 0.4 of it, and some lie between.", "The hybrid's gaps of these glasses can miss those of real films by about 2 eV either way. Silica's is 9.9 eV against a measured 8.9 (Afanas'ev and Stesmans, 2000)."], "quench_ps": 13.8, "partly_crystallised": false, "density_g_cm3": 3.235, "optical_permittivity_zz": 4.237, "gap_ev": {"r2scan": 3.352, "hse06": 4.486, "dielectric_dependent_pbe0": 5.119, "dielectric_dependent_pbe0_with_vibrations": 4.737}, "cations": {"Ca": {"anions_around": 6.25, "median_bond_angstrom": 2.382}, "Ti": {"anions_around": 5.125, "median_bond_angstrom": 1.906}}, "largest_force_left_ev_angstrom": 0.021, "structure_from_learned_potential": {"lattice_angstrom": [[11.548, 0.0, 0.0], [0.0, 11.548, 0.0], [0.0, 0.0, 11.548]], "sites_fractional": [["Ti", 0.9545, 0.2522, 0.406], ["Ca", 0.0346, 0.7603, 0.0043], ["O", 0.2354, 0.0233, 0.3705], ["Ti", 0.8806, 0.5579, 0.2968], ["O", 0.5025, 0.7617, 0.9046], ["O", 0.7357, 0.5048, 0.8384], ["Ti", 0.5432, 0.3805, 0.6432], ["Ti", 0.6008, 0.5033, 0.1912], ["Ti", 0.3304, 0.331, 0.8492], ["O", 0.2739, 0.1909, 0.8155], ["Ti", 0.2266, 0.1525, 0.4573], ["O", 0.1335, 0.5716, 0.972], ["O", 0.063, 0.9778, 0.649], ["O", 0.819, 0.2869, 0.7517], ["O", 0.0073, 0.8965, 0.853], ["O", 0.1613, 0.2829, 0.5821], ["O", 0.5983, 0.188, 0.6896], ["O", 0.6643, 0.7297, 0.7026], ["O", 0.4636, 0.9715, 0.3492], ["Ti", 0.2328, 0.4162, 0.5965], ["O", 0.089, 0.5168, 0.6397], ["O", 0.2155, 0.7058, 0.781], ["O", 0.0596, 0.864, 0.4035], ["Ti", 0.5487, 0.8493, 0.3872], ["O", 0.4341, 0.7276, 0.4224], ["Ti", 0.8594, 0.6079, 0.8355], ["O", 0.989, 0.402, 0.3827], ["O", 0.6632, 0.863, 0.0233], ["O", 0.0489, 0.1432, 0.7991], ["O", 0.4906, 0.3481, 0.803], ["O", 0.0124, 0.627, 0.4044], ["Ti", 0.775, 0.053, 0.3556], ["Ti", 0.6388, 0.8106, 0.8549], ["Ti", 0.7772, 0.7164, 0.0691], ["O", 0.9581, 0.4601, 0.8529], ["O", 0.779, 0.7353, 0.8909], ["Ti", 0.7618, 0.186, 0.6209], ["Ti", 0.5008, 0.7723, 0.0674], ["O", 0.8479, 0.0527, 0.9469], ["Ca", 0.4848, 0.0883, 0.5179], ["Ca", 0.3904, 0.3959, 0.3661], ["Ti", 0.4973, 0.064, 0.0789], ["O", 0.4004, 0.1333, 0.1752], ["O", 0.9023, 0.25, 0.5533], ["O", 0.2402, 0.4427, 0.7723], ["O", 0.3744, 0.6939, 0.0946], ["Ca", 0.0063, 0.3204, 0.7104], ["O", 0.2235, 0.3844, 0.2395], ["O", 0.0084, 0.514, 0.1942], ["Ti", 0.3166, 0.9831, 0.2374], ["Ca", 0.2906, 0.5187, 0.0924], ["O", 0.199, 0.0297, 0.1487], ["O", 0.5277, 0.7727, 0.2378], ["O", 0.6983, 0.1083, 0.4932], ["Ca", 0.0403, 0.0029, 0.2598], ["Ti", 0.7208, 0.3818, 0.4001], ["O", 0.8699, 0.8499, 0.0828], ["Ti", 0.9767, 0.9196, 0.5258], ["Ti", 0.5717, 0.2102, 0.8446], ["O", 0.8247, 0.6779, 0.2273], ["Ti", 0.1091, 0.8305, 0.746], ["O", 0.7821, 0.5264, 0.4485], ["O", 0.8645, 0.3642, 0.0303], ["O", 0.333, 0.3525, 0.996], ["O", 0.5811, 0.3938, 0.1001], ["O", 0.918, 0.0409, 0.4271], ["O", 0.4458, 0.5403, 0.2423], ["O", 0.0893, 0.1883, 0.3596], ["O", 0.8918, 0.6138, 0.0088], ["O", 0.5837, 0.3917, 0.3391], ["Ti", 0.6851, 0.8671, 0.6193], ["Ti", 0.1354, 0.5791, 0.8139], ["O", 0.2163, 0.6125, 0.2732], ["O", 0.4821, 0.1167, 0.9271], ["O", 0.2248, 0.4749, 0.4538], ["O", 0.5796, 0.5268, 0.6204], ["O", 0.0672, 0.8014, 0.1852], ["Ti", 0.9962, 0.6244, 0.5665], ["O", 0.2778, 0.8232, 0.274], ["Ti", 0.7032, 0.6201, 0.576], ["Ca", 0.2295, 0.2236, 0.1133], ["O", 0.6857, 0.2602, 0.9331], ["Ti", 0.9352, 0.0372, 0.813], ["O", 0.2271, 0.9355, 0.7877], ["Ti", 0.1966, 0.0748, 0.7306], ["O", 0.6329, 0.6395, 0.0907], ["O", 0.8326, 0.0635, 0.6928], ["O", 0.0966, 0.3445, 0.0344], ["O", 0.6693, 0.3327, 0.5478], ["Ti", 0.1293, 0.4767, 0.3147], ["O", 0.8028, 0.2456, 0.3356], ["O", 0.2805, 0.0829, 0.5974], ["Ti", 0.1313, 0.7539, 0.3074], ["O", 0.4316, 0.9232, 0.0989], ["O", 0.6519, 0.9363, 0.7635], ["O", 0.5575, 0.9137, 0.5456], ["O", 0.3568, 0.2143, 0.4173], ["Ti", 0.7997, 0.37, 0.8825], ["O", 0.6703, 0.7344, 0.485], ["O", 0.3983, 0.3781, 0.5844], ["Ca", 0.7354, 0.2663, 0.135], ["O", 0.0075, 0.6826, 0.8077], ["O", 0.8583, 0.6084, 0.6502], ["Ti", 0.0009, 0.4554, 0.0306], ["O", 0.6991, 0.9243, 0.3411], ["O", 0.0564, 0.7638, 0.6009], ["O", 0.8409, 0.862, 0.5694], ["Ti", 0.7827, 0.9835, 0.0726], ["O", 0.8508, 0.0575, 0.2014], ["O", 0.649, 0.0828, 0.1167], ["Ti", 0.3901, 0.6929, 0.2803], ["O", 0.7649, 0.4561, 0.2414]]}, "structure_after_r2scan": {"lattice_angstrom": [[11.379, 0.104, -0.006], [0.104, 11.918, -0.198], [-0.006, -0.198, 11.374]], "sites_fractional": [["Ti", 0.9605, 0.2682, 0.3997], ["Ca", 0.0329, 0.7572, 0.9888], ["O", 0.2314, 0.0228, 0.3695], ["Ti", 0.8725, 0.5709, 0.3118], ["O", 0.4972, 0.7642, 0.9033], ["O", 0.7202, 0.4998, 0.8525], ["Ti", 0.5458, 0.3776, 0.6448], ["Ti", 0.6032, 0.5109, 0.1765], ["Ti", 0.3359, 0.3359, 0.8542], ["O", 0.2681, 0.2067, 0.8116], ["Ti", 0.223, 0.1565, 0.4476], ["O", 0.128, 0.5631, 0.9732], ["O", 0.0668, 0.9848, 0.6469], ["O", 0.7992, 0.2979, 0.7386], ["O", 0.0201, 0.8927, 0.8445], ["O", 0.1581, 0.2909, 0.575], ["O", 0.5976, 0.1812, 0.6761], ["O", 0.6523, 0.7266, 0.7058], ["O", 0.466, 0.9737, 0.3479], ["Ti", 0.2335, 0.4176, 0.5998], ["O", 0.0931, 0.5154, 0.6513], ["O", 0.2082, 0.722, 0.8156], ["O", 0.067, 0.8501, 0.4014], ["Ti", 0.5496, 0.8538, 0.3912], ["O", 0.4343, 0.7416, 0.4297], ["Ti", 0.8487, 0.5943, 0.8417], ["O", 0.0056, 0.4091, 0.3989], ["O", 0.662, 0.8606, 0.0274], ["O", 0.0433, 0.146, 0.7969], ["O", 0.4974, 0.3372, 0.8061], ["O", 0.9794, 0.6225, 0.4429], ["Ti", 0.7794, 0.0341, 0.3539], ["Ti", 0.6396, 0.806, 0.856], ["Ti", 0.7793, 0.7186, 0.077], ["O", 0.94, 0.4439, 0.8625], ["O", 0.78, 0.7284, 0.8939], ["Ti", 0.7624, 0.1874, 0.6112], ["Ti", 0.4975, 0.7683, 0.0655], ["O", 0.8547, 0.039, 0.9402], ["Ca", 0.4897, 0.097, 0.5086], ["Ca", 0.3981, 0.3938, 0.3675], ["Ti", 0.4976, 0.0514, 0.0649], ["O", 0.405, 0.1259, 0.165], ["O", 0.9056, 0.2428, 0.5459], ["O", 0.2581, 0.4533, 0.7763], ["O", 0.3771, 0.6844, 0.0968], ["Ca", 0.9969, 0.3206, 0.7072], ["O", 0.2276, 0.3941, 0.2465], ["O", 0.0016, 0.5206, 0.211], ["Ti", 0.3214, 0.9871, 0.232], ["Ca", 0.2858, 0.5183, 0.0979], ["O", 0.2014, 0.0351, 0.1461], ["O", 0.5305, 0.7722, 0.2407], ["O", 0.7, 0.118, 0.4711], ["Ca", 0.0434, 0.9991, 0.2585], ["Ti", 0.7132, 0.3803, 0.3867], ["O", 0.8723, 0.8471, 0.0811], ["Ti", 0.984, 0.906, 0.5293], ["Ti", 0.5756, 0.1973, 0.836], ["O", 0.8237, 0.6881, 0.2378], ["Ti", 0.138, 0.8484, 0.7475], ["O", 0.7605, 0.5227, 0.452], ["O", 0.8492, 0.3659, 0.0417], ["O", 0.3313, 0.3518, 0.0045], ["O", 0.5851, 0.4098, 0.0734], ["O", 0.9203, 0.016, 0.4302], ["O", 0.4542, 0.5432, 0.2545], ["O", 0.0856, 0.1879, 0.3439], ["O", 0.8907, 0.6111, 0.0158], ["O", 0.5848, 0.3617, 0.3046], ["Ti", 0.687, 0.8569, 0.6214], ["Ti", 0.1464, 0.5824, 0.8191], ["O", 0.2147, 0.6196, 0.2789], ["O", 0.4817, 0.1079, 0.9144], ["O", 0.2347, 0.4854, 0.4619], ["O", 0.5717, 0.522, 0.6249], ["O", 0.0814, 0.8127, 0.166], ["Ti", 0.992, 0.6326, 0.6017], ["O", 0.29, 0.8287, 0.2672], ["Ti", 0.6911, 0.6154, 0.5774], ["Ca", 0.2262, 0.2281, 0.1234], ["O", 0.6901, 0.2422, 0.9301], ["Ti", 0.9402, 0.0338, 0.8013], ["O", 0.2488, 0.9571, 0.7796], ["Ti", 0.1994, 0.0885, 0.7249], ["O", 0.6321, 0.6448, 0.0863], ["O", 0.8309, 0.072, 0.6891], ["O", 0.0879, 0.3478, 0.0513], ["O", 0.6591, 0.3305, 0.5345], ["Ti", 0.1325, 0.4855, 0.3259], ["O", 0.8162, 0.2675, 0.3216], ["O", 0.282, 0.0979, 0.591], ["Ti", 0.1472, 0.7654, 0.2897], ["O", 0.4289, 0.9176, 0.0968], ["O", 0.6621, 0.928, 0.7714], ["O", 0.5693, 0.9271, 0.5467], ["O", 0.3503, 0.2154, 0.3989], ["Ti", 0.7876, 0.3682, 0.8865], ["O", 0.6681, 0.7349, 0.4902], ["O", 0.4001, 0.369, 0.5835], ["Ca", 0.712, 0.2645, 0.1348], ["O", 0.9989, 0.6519, 0.8004], ["O", 0.841, 0.5992, 0.6601], ["Ti", 0.9851, 0.4518, 0.0416], ["O", 0.7048, 0.9098, 0.3396], ["O", 0.0704, 0.7688, 0.6147], ["O", 0.8488, 0.8535, 0.5875], ["Ti", 0.7846, 0.9782, 0.0669], ["O", 0.8505, 0.0501, 0.202], ["O", 0.6486, 0.077, 0.108], ["Ti", 0.399, 0.6941, 0.2853], ["O", 0.7567, 0.4744, 0.2421]]}, "run_times": ["r²SCAN and HSE06 on the channel's crystal in our DFT code (8 atoms): 26 s on 16 vCPUs (Intel Xeon).", "melt and quench of the insulator on the channel with PET-MAD, 10 runs (216 atoms): 428 to 1,258 s each on 16 vCPUs (AMD EPYC, Intel Xeon).", "r²SCAN relaxation of the stack in our DFT code, 10 runs (216 atoms): 122 to 504 s each on 16 vCPUs (AMD EPYC, Intel Xeon).", "melt, quench and vibrations of the glass with PET-MAD, on its energy's gradient, 6 runs (112 atoms): 3,859 to 4,606 s each on 4 vCPUs (AMD EPYC).", "r²SCAN relaxation of the glass in our DFT code, 6 runs (112 atoms): 233 to 570 s each on 16 vCPUs (AMD EPYC, Intel Xeon).", "levels of the glass in our DFT code, once with HSE06 and twice with dielectric-dependent PBE0, 6 runs (112 atoms): 355 to 627 s each on 16 vCPUs (AMD EPYC, Intel Xeon)."]}